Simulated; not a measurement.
{"series": "Ions by the loss of Cp from SiCpX3, in the gas", "what_changes": "the ligand X", "about": "These values are gathered from the members' own records, and the series may have further members that aren't given here. A pair of members is compared in the methods that have both. The methods disagree on it if two put it in opposite orders, each by more than any stated margin, and it's otherwise too close to tell if one is within that margin. Signs are counted likewise. A percentage is null where the mean size is within the margin. Agreement between methods doesn't show that they're right.", "quantities": [{"quantity": "the threshold at 0 K of dissociative attachment, with the electron on what is lost, in eV", "methods_and_checks": ["A threshold is the least energy that an electron has to bring for the parts at rest, with no barrier or resonance calculated, and a negative one means that the step gives out energy. Single points in PySCF, in a triple-zeta basis with diffuse functions (quadruple zeta for CCSD(T)), on ωB97X-D3(BJ) structures, with a shared spin–orbit shift and, unless the value is vertical, zero-point energy. A member may never have been made. Each ion has the lowest form that any start reached. Other isomers weren't searched for, and may lie lower. Thresholds of attachment aren't checked against measurements."], "members": [{"member": "e⁻ + SiCpH3 → SiH3 + Cp⁻ (X = H)", "ωB97M-V": 1.22, "PBE0-D3(BJ)": 1.13, "r²SCAN-D4": 1.02, "B2GP-PLYP-D3(BJ)": 1.16, "CCSD(T)": 1.2}, {"member": "e⁻ + SiCpMe3 → SiMe3 + Cp⁻ (X = Me)", "ωB97M-V": 1.52, "PBE0-D3(BJ)": 1.36, "r²SCAN-D4": 1.27, "B2GP-PLYP-D3(BJ)": 1.42, "CCSD(T)": 1.49}, {"member": "e⁻ + SiCpF3 → SiF3 + Cp⁻ (X = F)", "ωB97M-V": 1.76, "PBE0-D3(BJ)": 1.62, "r²SCAN-D4": 1.54, "B2GP-PLYP-D3(BJ)": 1.64, "CCSD(T)": 1.74}, {"member": "e⁻ + SiCpCl3 → SiCl3 + Cp⁻ (X = Cl)", "ωB97M-V": 1.46, "PBE0-D3(BJ)": 1.33, "r²SCAN-D4": 1.2, "B2GP-PLYP-D3(BJ)": 1.4, "CCSD(T)": 1.48}], "agreement": {"margin": 0.05, "all methods": {"on_each_member's_sign": {"agree": 4, "disagree": 0}, "on_each_pair's_order": {"agree": 5, "disagree": 0, "too_close_to_tell": 1}}, "PBE0-D3(BJ) against ωB97M-V": {"on_each_member's_sign": {"agree": 4, "disagree": 0}, "on_each_pair's_order": {"agree": 5, "disagree": 0, "too_close_to_tell": 1}, "mean_difference": -0.13, "mean_absolute_difference_as_percent_of_the_mean_size": 8.7, "mean_absolute_difference_in_changes_between_members_as_percent_of_their_mean_size": 13.1}, "r²SCAN-D4 against ωB97M-V": {"on_each_member's_sign": {"agree": 4, "disagree": 0}, "on_each_pair's_order": {"agree": 6, "disagree": 0}, "mean_difference": -0.232, "mean_absolute_difference_as_percent_of_the_mean_size": 15.6, "mean_absolute_difference_in_changes_between_members_as_percent_of_their_mean_size": 12.5}, "B2GP-PLYP-D3(BJ) against ωB97M-V": {"on_each_member's_sign": {"agree": 4, "disagree": 0}, "on_each_pair's_order": {"agree": 5, "disagree": 0, "too_close_to_tell": 1}, "mean_difference": -0.085, "mean_absolute_difference_as_percent_of_the_mean_size": 5.7, "mean_absolute_difference_in_changes_between_members_as_percent_of_their_mean_size": 13.1}, "CCSD(T) against ωB97M-V": {"on_each_member's_sign": {"agree": 4, "disagree": 0}, "on_each_pair's_order": {"agree": 5, "disagree": 0, "too_close_to_tell": 1}, "mean_difference": -0.0125, "mean_absolute_difference_as_percent_of_the_mean_size": 1.5, "mean_absolute_difference_in_changes_between_members_as_percent_of_their_mean_size": 8.9}}}, {"quantity": "the threshold at 0 K of dissociative ionisation, in eV", "methods_and_checks": ["A threshold is the least energy that an electron has to bring for the parts at rest, with no barrier or resonance calculated, and a negative one means that the step gives out energy. Single points in PySCF, in a triple-zeta basis with diffuse functions (quadruple zeta for CCSD(T)), on ωB97X-D3(BJ) structures, with a shared spin–orbit shift and, unless the value is vertical, zero-point energy. A member may never have been made. Each ion has the lowest form that any start reached. Other isomers weren't searched for, and may lie lower. The check that follows covers only the members that are marked as within it. On 16 measured thresholds of dissociative ionisation (of halomethanes, three hydrides and three carbonyls), ωB97M-V is off by a mean of 0.25 eV (2.1%), which passes the limit of 3% that was set beforehand, as do its trends."], "members": [{"member": "e⁻ + SiCpH3 → SiH3⁺ + Cp + 2 e⁻ (X = H)", "ωB97M-V": 10.98, "PBE0-D3(BJ)": 11.08, "r²SCAN-D4": 11.05, "B2GP-PLYP-D3(BJ)": 11.01, "CCSD(T)": 11.11}, {"member": "e⁻ + SiCpMe3 → SiMe3⁺ + Cp + 2 e⁻ (X = Me)", "ωB97M-V": 9.35, "PBE0-D3(BJ)": 9.33, "r²SCAN-D4": 9.26, "B2GP-PLYP-D3(BJ)": 9.42, "CCSD(T)": 9.56}, {"member": "e⁻ + SiCpF3 → SiF3⁺ + Cp + 2 e⁻ (X = F)", "ωB97M-V": 12.54, "PBE0-D3(BJ)": 12.59, "r²SCAN-D4": 12.47, "B2GP-PLYP-D3(BJ)": 12.59, "CCSD(T)": 12.63}, {"member": "e⁻ + SiCpCl3 → SiCl3⁺ + Cp + 2 e⁻ (X = Cl)", "ωB97M-V": 11.0, "PBE0-D3(BJ)": 11.01, "r²SCAN-D4": 10.87, "B2GP-PLYP-D3(BJ)": 11.07, "CCSD(T)": 11.13}], "agreement": {"margin": 0.05, "all methods": {"on_each_member's_sign": {"agree": 4, "disagree": 0}, "on_each_pair's_order": {"agree": 5, "disagree": 1}}, "PBE0-D3(BJ) against ωB97M-V": {"on_each_member's_sign": {"agree": 4, "disagree": 0}, "on_each_pair's_order": {"agree": 5, "disagree": 0, "too_close_to_tell": 1}, "mean_difference": 0.035, "mean_absolute_difference_as_percent_of_the_mean_size": 0.4, "mean_absolute_difference_in_changes_between_members_as_percent_of_their_mean_size": 4.2}, "r²SCAN-D4 against ωB97M-V": {"on_each_member's_sign": {"agree": 4, "disagree": 0}, "on_each_pair's_order": {"agree": 5, "disagree": 0, "too_close_to_tell": 1}, "mean_difference": -0.055, "mean_absolute_difference_as_percent_of_the_mean_size": 0.8, "mean_absolute_difference_in_changes_between_members_as_percent_of_their_mean_size": 6.5}, "B2GP-PLYP-D3(BJ) against ωB97M-V": {"on_each_member's_sign": {"agree": 4, "disagree": 0}, "on_each_pair's_order": {"agree": 5, "disagree": 0, "too_close_to_tell": 1}, "mean_difference": 0.055, "mean_absolute_difference_as_percent_of_the_mean_size": 0.5, "mean_absolute_difference_in_changes_between_members_as_percent_of_their_mean_size": 1.5}, "CCSD(T) against ωB97M-V": {"on_each_member's_sign": {"agree": 4, "disagree": 0}, "on_each_pair's_order": {"agree": 5, "disagree": 0, "too_close_to_tell": 1}, "mean_difference": 0.14, "mean_absolute_difference_as_percent_of_the_mean_size": 1.3, "mean_absolute_difference_in_changes_between_members_as_percent_of_their_mean_size": 3.8}}}, {"quantity": "the threshold at 0 K of dissociative attachment, with the electron on what remains, in eV", "methods_and_checks": ["A threshold is the least energy that an electron has to bring for the parts at rest, with no barrier or resonance calculated, and a negative one means that the step gives out energy. Single points in PySCF, in a triple-zeta basis with diffuse functions (quadruple zeta for CCSD(T)), on ωB97X-D3(BJ) structures, with a shared spin–orbit shift and, unless the value is vertical, zero-point energy. A member may never have been made. Each ion has the lowest form that any start reached. Other isomers weren't searched for, and may lie lower. Thresholds of attachment aren't checked against measurements."], "members": [{"member": "e⁻ + SiCpH3 → SiH3⁻ + Cp (X = H)", "ωB97M-V": 1.56, "PBE0-D3(BJ)": 1.55, "r²SCAN-D4": 1.44, "B2GP-PLYP-D3(BJ)": 1.75, "CCSD(T)": 1.64}, {"member": "e⁻ + SiCpMe3 → SiMe3⁻ + Cp (X = Me)", "ωB97M-V": 2.38, "PBE0-D3(BJ)": 2.38, "r²SCAN-D4": 2.28, "B2GP-PLYP-D3(BJ)": 2.48, "CCSD(T)": 2.39}, {"member": "e⁻ + SiCpF3 → SiF3⁻ + Cp (X = F)", "ωB97M-V": 0.99, "PBE0-D3(BJ)": 1.06, "r²SCAN-D4": 1.07, "B2GP-PLYP-D3(BJ)": 1.17, "CCSD(T)": 1.17}, {"member": "e⁻ + SiCpCl3 → SiCl3⁻ + Cp (X = Cl)", "ωB97M-V": 0.22, "PBE0-D3(BJ)": 0.27, "r²SCAN-D4": 0.2, "B2GP-PLYP-D3(BJ)": 0.39, "CCSD(T)": 0.38}], "agreement": {"margin": 0.05, "all methods": {"on_each_member's_sign": {"agree": 4, "disagree": 0}, "on_each_pair's_order": {"agree": 6, "disagree": 0}}, "PBE0-D3(BJ) against ωB97M-V": {"on_each_member's_sign": {"agree": 4, "disagree": 0}, "on_each_pair's_order": {"agree": 6, "disagree": 0}, "mean_difference": 0.0275, "mean_absolute_difference_as_percent_of_the_mean_size": 2.5, "mean_absolute_difference_in_changes_between_members_as_percent_of_their_mean_size": 4.1}, "r²SCAN-D4 against ωB97M-V": {"on_each_member's_sign": {"agree": 4, "disagree": 0}, "on_each_pair's_order": {"agree": 6, "disagree": 0}, "mean_difference": -0.04, "mean_absolute_difference_as_percent_of_the_mean_size": 6.2, "mean_absolute_difference_in_changes_between_members_as_percent_of_their_mean_size": 9.6}, "B2GP-PLYP-D3(BJ) against ωB97M-V": {"on_each_member's_sign": {"agree": 4, "disagree": 0}, "on_each_pair's_order": {"agree": 6, "disagree": 0}, "mean_difference": 0.16, "mean_absolute_difference_as_percent_of_the_mean_size": 12.4, "mean_absolute_difference_in_changes_between_members_as_percent_of_their_mean_size": 4.0}, "CCSD(T) against ωB97M-V": {"on_each_member's_sign": {"agree": 4, "disagree": 0}, "on_each_pair's_order": {"agree": 6, "disagree": 0}, "mean_difference": 0.108, "mean_absolute_difference_as_percent_of_the_mean_size": 8.3, "mean_absolute_difference_in_changes_between_members_as_percent_of_their_mean_size": 8.4}}}]}